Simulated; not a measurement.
{"formula": "NaLi4Cl5", "space_group": "C2/m", "property": "effective masses", "method": {"name": "r²SCAN without spin–orbit coupling or phonons, as the bare bands' conductivity masses, averaged over each edge's carriers at 300 K", "program": "The DFT code and BoltzTraP2 26.3.1", "known_error": "In our tests against HSE06 with spin–orbit coupling, r²SCAN's mean masses were 8% off for the electrons of 12 semiconductors and 13% off for the holes of nine, which were mostly too light."}, "notes": ["A carrier's mass is the harmonic mean over directions.", "The distance to the next band is the least at one k-point, among the states within 0.1 eV of the edge.", "The remaining notes are on the crystal's structure and ground state.", "The gap of a halide in r²SCAN is typically 25 to 35% too narrow, by our tests."], "values": {"electron_mass_mₑ": 0.47, "electron_masses_by_direction_mₑ": {"at 12° from c": 0.47, "across that direction": 0.48}, "electron_density_of_states_mass_mₑ": 0.47, "effective_density_of_conduction_states_at_300_K_per_cm3": 8e+18, "conduction_bottom_at": "Γ", "distance_to_the_next_conduction_band_eV": 1.31, "hole_mass_mₑ": 2.2, "hole_masses_by_direction_mₑ": {"along b": 2.0, "at 4° from the normal to the bc plane": 2.2, "at 4° from c": 2.5}, "hole_density_of_states_mass_mₑ": 7.9, "effective_density_of_valence_states_at_300_K_per_cm3": 5.6e+20, "valence_top_at": "Γ", "distance_to_the_next_valence_band_eV": 0.0}, "structure": {"cell": {"a": 12.245, "b": 3.68, "c": 9.086, "beta": 119.41}, "sites": [["Na", "2a", 0, 0, 0], ["Li", "4i", 0.1966, 0, 0.7929], ["Li", "4i", 0.4001, 0, 0.596], ["Cl", "2c", 0, 0, 0.5], ["Cl", "4i", 0.2051, 0, 0.3098], ["Cl", "4i", 0.3943, 0, 0.1108]], "relaxed_in": "r²SCAN", "starting_structure": "a calculated one from the Alexandria database"}, "ground_state": {"method": "r²SCAN", "program": "dft", "energy_above_hull_meV_per_atom": 12, "magnetic_order": "none"}, "run_times": {"this_property": ["r²SCAN single point with band energies (10 atoms, 54 k-points, bands at 88 k-points): 15 s on 4 vCPUs (Intel Xeon).", "r²SCAN single point with band energies, 4 runs (10 atoms, 54 k-points): from 5 s (bands at 285 k-points) to 11 s (bands at 259 k-points) on 16 vCPUs (Intel Xeon), summing to 33 s.", "BoltzTraP2, band interpolation and Boltzmann transport (10 atoms, 8 bands, 604 irreducible k-points): 7 s on 4 vCPUs (AMD EPYC).", "Together these used 10 vCPU-minutes."]}}